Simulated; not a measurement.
{"formula": "AgGa2O2(PO4)", "space_group": "C2/c", "property": "relaxed structure and formation energy", "method": {"name": "r²SCAN", "program": "dft", "known_error": "On oxides and halides in our tests, it missed measured formation enthalpies by 0.07 eV per atom and volumes by 1% on average. Its competing phases and elements may have used any of our builds. Put on one zero, their energies agreed within 0.13 meV per atom in nine of ten, but about one magnetic run in fifty ended in another state."}, "notes": ["A learned potential took the relaxation's first steps, and DFT finished it. No distortion of lower symmetry was looked for, except any that an order of spins or orbitals brings, so the crystal may be unstable against one.", "The hull is built from a list of measured and predicted phases of these elements, in the same method. Most of those were relaxed by a learned potential and then loosely by DFT, which in a few left the potential's cell as it was.", "In our tests the cohesive energies of 22 transition metals missed by 0.4 eV per atom on average, and a compound carries its elements' errors in proportion.", "A label such as O1 counts that element's sites, in the structure's order.", "Our list of phases has no other structure of this formula, so none was compared.", "r²SCAN puts Cu's and Ag's filled d levels too high, so such a compound's gap is typically 0.8 to 1.5 eV too narrow, and can close."], "structure": {"cell": {"a": 8.742, "b": 11.152, "c": 5.715, "beta": 114.52}, "sites": [["Ag", "4e", 0, 0.099, 0.25], ["Ga", "8f", 0.1313, 0.4197, 0.153], ["P", "4e", 0, 0.8052, 0.25], ["O", "8f", 0.0889, 0.2676, 0.9956], ["O", "8f", 0.1264, 0.1104, 0.7052], ["O", "8f", 0.1266, 0.4418, 0.4725]], "relaxed_in": "r²SCAN", "before_relaxation": {"source": "a calculated one from the Alexandria database", "space_group": "C2/c", "cell": {"a": 8.854, "b": 11.376, "c": 5.761, "beta": 114.28}, "sites": [["Ag", "4e", 0, 0.0971, 0.25], ["Ga", "8f", 0.1314, 0.4198, 0.1508], ["P", "4e", 0, 0.8035, 0.25], ["O", "8f", 0.0881, 0.2683, 0.9952], ["O", "8f", 0.1259, 0.1128, 0.7044], ["O", "8f", 0.1272, 0.4425, 0.4718]]}}, "values": {"formation_energy_eV_per_atom": -1.881, "energy_above_hull_meV_per_atom": 75, "cohesive_energy_eV_per_atom": 4.78, "band_gap_eV": 2.59, "gap_is_direct": false, "least_direct_gap_eV": 2.72, "density_g_per_cm3": 4.9, "volume_Å3_per_atom": 12.67, "magnetic_order": "none", "dimensions_of_bonding": 3, "is_polar": false, "nearest_neighbours_Å": {"P–O": 1.53, "Ga–O": 1.85, "Ag–O": 2.37}, "neighbours": {"Ag": "6 O (2 at 2.37, 2 at 2.64 and 2 at 2.68 Å) [2 more O at 3.01 Å]", "Ga": "5 O at 1.85 to 2.08 Å [GaO₅ trigonal bipyramid]", "P": "4 O (2 at 1.53 and 2 at 1.55 Å)", "O1": "1 P at 1.53 Å, 1 Ga at 1.88 Å (P–O–Ga 147°) and 1 Ag at 2.68 Å", "O2": "1 P at 1.55 Å, 1 Ga at 1.96 Å (P–O–Ga 139°) and 2 Ag at 2.37 and 2.64 Å", "O3": "3 Ga (1 at 1.85, 1 at 1.86 and 1 at 2.08 Å)"}, "shortest_distances_of_other_pairs_Å": {"Ga–Ga": 2.86, "Ag–Ga": 3.6, "Ag–Ag": 3.61}, "lowest_mixture_of_other_formulas": [{"formula": "GaPO4", "space_group": "P3_121", "share_of_atoms": 0.6, "formation_energy_eV_per_atom": -2.312, "structure_is_from": "the Materials Project"}, {"formula": "AgGaO2", "space_group": "P6_3/mmc", "share_of_atoms": 0.4, "formation_energy_eV_per_atom": -1.423, "structure_is_from": "the Materials Project"}], "energy_above_that_mixture_meV_per_atom": 75}, "notes_on_the_results": {"notes": ["Through its 6 O, Ag shares edges with 2 Ag and 3 P, and corners with 6 Ga. Through its 5 O, Ga shares edges with 2 Ga, and corners with 3 Ag, 2 Ga (Ga–O–Ga 131°) and 2 P. Through its 4 O, P shares edges with 3 Ag, and corners with 4 Ga.", "The formation energy is relative to fcc Ag, α-Ga, black P (measured enthalpies usually start from red P or else from white P, which lies higher) and O₂ molecules.", "No moments survive from a start with parallel spins.", "The band gap is indirect, from a point near k = (0.76, 0, −0.07) to Γ. The least direct gap lies at Γ. Here k is in the reciprocal axes of the conventional cell."]}, "run_times": {"relaxation_and_ground_state": ["The learned potential PET-MAD, first guess at the structure, which DFT may not use (20 atoms): 13 s on 4 vCPUs (AMD EPYC).", "r²SCAN single point (20 atoms, 36 k-points, spin-polarised): 16 s on 4 vCPUs (AMD EPYC).", "r²SCAN single point (20 atoms, 175 k-points): 12 s on 16 vCPUs (AMD EPYC).", "r²SCAN relaxation (20 atoms, 36 k-points, 6 steps): 10 s on 16 vCPUs (AMD EPYC).", "r²SCAN single point with band energies (20 atoms, 36 k-points, bands at 93 k-points): 9 s on 16 vCPUs (AMD EPYC).", "r²SCAN single point with band energies, 2 runs (20 atoms, 36 k-points): 13 s (bands at 16 k-points) and 13 s (bands at 11 k-points) on 4 vCPUs (AMD EPYC).", "Together these used 12 vCPU-minutes."]}}